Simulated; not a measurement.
{"formula": "Sc3CuGa2", "space_group": "P4/mmm", "property": "optical response and colour of a metal", "method": {"name": "r²SCAN", "program": "dft", "known_error": "In our tests on 21 metals, its reflectance near 633 nm missed the measured one by 4 percentage points in the median, but by 19 to 28 in copper, TiN and AuAl₂, and in an earlier test by 38 in VN."}, "notes": ["The spectrum is that of independent particles, without local fields or spin–orbit coupling. The free electrons' damping isn't calculated, but taken as 0.1 eV. The transitions between bands are smeared by 0.1 eV, and their lifetimes, which would smooth peaks and dips, are left out.", "A reflectance is a flat surface's at normal incidence, and the colour is that of its mirror reflection in daylight. They and ε are means over polarisations. The film is free-standing and has that mean ε, and the sunlight is AM1.5G. The sphere is far smaller than the wavelength, and a value for a range is a mean over photon energy.", "The lowest plasmon is taken as the first energy at which ε₁ rises through zero with an ε₂ under 2, or under 5 if that zero is sharp. The strongest peak of energy loss can lie far higher. Over 8 eV ε₁ often grazes zero, so the plasmon can be many eV wide, and another zero could have counted. Its energy hasn't been tested against measurement."], "caution": "The crystal's structure or ground state is in some doubt; see the notes after the results.", "values": {"unscreened_plasma_energy_of_free_electrons_eV": 3.46, "least_unscreened_plasma_energy_over_polarisations_eV": 3.04, "polarisation_of_plasmon_and_onset": "across c", "lowest_plasmon_eV": 13.95, "interband_onset_eV": null, "reflectance_percent": {"450 nm": 53, "550 nm": 54, "633 nm": 55, "650 nm": 55}, "permittivity_at_633_nm": {"ε1": 1.8, "ε2": 24}, "interband_ε2": {"0.5 eV": 35, "0.75 eV": 23, "1 eV": 21, "1.25 eV": 26, "1.5 eV": 26, "2 eV": 23, "3 eV": 14, "5 eV": 10}, "colour_CIELAB": {"L*": 78, "a*": 2, "b*": 1, "C*": 2}, "sunlight_absorbed_by_an_opaque_piece_percent": 46, "daylight_through_a_10_nm_film_percent": 22, "width_of_hyperbolic_range_eV": 0.0, "absorption_of_a_small_sphere_in_water_um2_per_um3": {"400 to 700 nm": 14, "700 to 1350 nm": 4.7}, "mean_interband_ε2_from_800_to_2500_nm": 25}, "structure": {"cell": {"a": 3.245, "c": 10.317}, "sites": [["Sc", "1a", 0, 0, 0], ["Sc", "2g", 0, 0, 0.3451], ["Cu", "1d", 0.5, 0.5, 0.5], ["Ga", "2h", 0.5, 0.5, 0.1748]], "relaxed_in": "r²SCAN", "starting_structure": "a calculated one from the Alexandria database"}, "ground_state": {"method": "r²SCAN", "program": "dft", "energy_above_hull_meV_per_atom": 46, "magnetic_order": "none"}, "notes_on_the_results": {"notes": ["The free electrons' plasma energy is 3.46 eV (3.6 across c and 3.0 along c). The plasmon is given for light polarised across c, where the crystal conducts best. That polarisation's ε₁ first rises through zero at 0.82 eV, but with an ε₂ of 20 that is too damped to count as a plasmon. The lowest zero that is sharp, or has little loss, is the plasmon at 13.95 eV.", "Up to 8 eV, the mean ε₂ of the transitions between bands has a local peak of 28 at 1.4 eV. For light polarised across c, the ε₂ of the transitions between bands is already over 1 at 0.3 eV, the lowest energy that is looked at, so no onset is given. A clear window, in which it stays under 1 just above the plasmon, is looked for only where the plasmon lies under 5 eV.", "At 633 nm, depending on the polarisation, it reflects 56% across c and 54% along c, a contrast of 2 points.", "The absorption of a small sphere of it in water has no strong, clear peak between 0.5 and 5 eV, but rises to 48 μm² per μm³ by 5 eV. The sphere's plasmon needs ε₁ near −3.5 and a small ε₂.", "From 4.40 eV to 5.00 eV, ε₁ is negative for one polarisation and positive for another, and that is the widest of several such stretches. But to count as hyperbolic it has to be larger in size than ε₂ in both, and no such range is 0.05 eV wide. Within that stretch it comes nearest at 4.53 eV, where ε is 0.47 + 9.5i across c and −0.45 + 9.1i along c.", "The remaining notes are on the crystal's structure and ground state.", "Another structure of this formula, one from Alexandria in space group P-3m1, lies 14 meV per atom below the crystal."]}, "run_times": {"this_property": ["r²SCAN single point with independent-particle optics (6 atoms, 588 k-points, 147-point k-mesh for the optics, 89 bands, k·p interpolation between the k-points): 26 s on 4 vCPUs (AMD EPYC)."]}}